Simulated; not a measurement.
{"formula": "Mg2CdTe3", "space_group": "Cc", "property": "point defect", "of": {"defect": "Mg on Cd's site"}, "method": {"name": "HSE06 supercell at one k-point, with the atoms held where r²SCAN+rVV10 left them after a search in PBEsol, and corrected for its size", "program": "VASP 6.6.1, with our DFT code for the band gap and the permittivities, and pydefect 0.10.1 for the correction", "known_error": "This sort of defect wasn't checked systematically, but donors' levels deeper than 0.1 eV were 0.3 eV from measured ones on average, and anion vacancies' 0.5 eV."}, "notes": ["Charges from +2 to −2 were calculated, in a supercell of 48 atoms whose images lie 12.1 Å apart. There, at one mean-value k-point, away from Γ, VASP relaxed 15 defect structures with PBEsol, and then, with r²SCAN+rVV10, the best at each charge that the defect held. A relaxation stops, often at its first step in the second functional, once it is predicted to gain under 4 meV more in the first or 8 meV in the second, and that gain is counted. One that runs out of steps may have up to 50 meV left. The size correction (after Kumagai and Oba) uses a static permittivity of 8.1 to 8.2 by axis.", "An electron that might trap itself beside it wasn't sought. Places off the site weren't searched at a charge of 0, and so small an ion may lie lower at one. Only the nearest neighbours are listed, so longer bonds may be left out.", "The remaining notes are on the crystal's structure and ground state.", "The gap in r²SCAN+rVV10 is typically 20 to 30% too narrow, by our tests.", "With spin–orbit coupling a gap in r²SCAN+rVV10 is usually too narrow, so it needn't be nearer the real one than the gap without."], "caution": "Some of these results are doubtful; see the notes after them.", "structure": {"cell": {"a": 7.914, "b": 13.713, "c": 7.921, "beta": 109.45}, "sites": [["Mg", "4a", 0, 0.0831, 0], ["Mg", "4a", 0.0017, 0.2495, 0.5001], ["Cd", "4a", 0.0016, 0.4161, 1.0007], ["Te", "4a", 0.3733, 0.0853, 0.122], ["Te", "4a", 0.3748, 0.2524, 0.6272], ["Te", "4a", 0.3806, 0.4166, 0.1272]], "relaxed_in": "r²SCAN+rVV10", "starting_structure": "a calculated one from the Alexandria database"}, "values": {"host_band_gap_eV": 2.71, "stable_charges": [0], "transition_levels": []}, "ground_state": {"method": "r²SCAN+rVV10", "program": "our DFT code", "energy_above_hull_meV_per_atom": 2, "magnetic_order": "none"}, "notes_on_the_results": {"notes": ["VASP then ran HSE06 on one of the defect's structures and on the perfect cell, with the atoms held. Those are the states that were stable in r²SCAN or might become so, and the hybrid hasn't tested any other charge. The valence-band top is the perfect cell's highest level, moved by r²SCAN's step from its k-point to the true top, and the gap of 2.7 eV is HSE06's by our DFT code. These values leave out spin–orbit coupling, which narrows the ground state's gap by 0.26 eV.", "The defect is neutral at every Fermi level, with no level found in the gap. No positive state was found to be stable in the gap. No negative state was found to be stable in the gap.", "Counting from the valence-band top, the study from r²SCAN+rVV10's energies, in the same gap, has no level in the gap.", "At a charge of 0, it has 4 Te at 2.80 Å, where Cd had 4 Te at 2.83 Å.", "HSE06 often makes so wide a gap too narrow, by a few tenths of an eV or, in the widest, by over 2 eV, so levels may lie further from one edge or both than is given, and one just inside the true gap may be missed."]}, "run_times": {"this_property": ["Our DFT code, r²SCAN single point, 2 runs (12 atoms): 36 s (3×3×3 k-mesh) and 56 s (96 k-points) on 4 vCPUs (Intel Xeon Platinum 8488C).", "Our DFT code, r²SCAN single point with band energies, 3 runs (12 atoms): from 12 s (3×3×3 k-mesh, bands at 5 k-points) to 37 s (3×3×3 k-mesh, bands at 80 k-points) on 4 vCPUs (AMD EPYC), summing to 81 s.", "Our DFT code, HSE06 single point with band energies (12 atoms, 3×3×3 k-mesh, bands at 1 k-point): 86 s on 16 vCPUs (AMD EPYC).", "Our DFT code, r²SCAN DFPT Γ-point phonons, permittivity and Born charges with their ground state (12 atoms, 36 k-points, further k-points of its own for the field's response): 77 s on 16 vCPUs (AMD EPYC).", "pydefect, finite-size charge corrections, 16 runs: 2 to 4 s each on 4 vCPUs (AMD EPYC), summing to 40 s.", "Its runs, timed or not, include those on the perfect crystal, and the semilocal search for the defect's structures."]}}